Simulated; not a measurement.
{"formula": "Ba4Pt3Zn", "space_group": "Pmm2", "property": "optical response and colour of a metal", "method": {"name": "r²SCAN", "program": "dft", "known_error": "In our tests on 21 metals, its reflectance near 633 nm missed the measured one by 4 percentage points in the median, but by 19 to 28 in copper, TiN and AuAl₂, and in an earlier test by 38 in VN."}, "notes": ["The spectrum is that of independent particles, without local fields or spin–orbit coupling. The free electrons' damping isn't calculated, but taken as 0.1 eV. The transitions between bands are smeared by 0.1 eV, and their lifetimes, which would smooth peaks and dips, are left out.", "A reflectance is a flat surface's at normal incidence, and the colour is that of its mirror reflection in daylight. They and ε are means over polarisations. The film is free-standing and has that mean ε, and the sunlight is AM1.5G. The sphere is far smaller than the wavelength, and a value for a range is a mean over photon energy.", "The lowest plasmon is taken as the first energy at which ε₁ rises through zero with an ε₂ under 2, or under 5 if that zero is sharp. The strongest peak of energy loss can lie far higher."], "values": {"unscreened_plasma_energy_of_free_electrons_eV": 2.84, "least_unscreened_plasma_energy_over_polarisations_eV": 2.05, "polarisation_of_plasmon_and_onset": "along b", "lowest_plasmon_eV": 6.61, "interband_onset_eV": null, "reflectance_percent": {"450 nm": 44, "550 nm": 43, "633 nm": 43, "650 nm": 43}, "permittivity_at_633_nm": {"ε1": 3.6, "ε2": 14}, "interband_ε2": {"0.5 eV": 21, "0.75 eV": 17, "1 eV": 12, "1.25 eV": 13, "1.5 eV": 14, "2 eV": 13, "3 eV": 10, "5 eV": 4.0}, "colour_CIELAB": {"L*": 72, "a*": 0, "b*": 0, "C*": 0}, "sunlight_absorbed_by_an_opaque_piece_percent": 55, "daylight_through_a_10_nm_film_percent": 34, "width_of_hyperbolic_range_eV": 0.0, "absorption_of_a_small_sphere_in_water_um2_per_um3": {"400 to 700 nm": 17, "700 to 1350 nm": 7.3}, "mean_interband_ε2_from_800_to_2500_nm": 15}, "structure": {"cell": {"a": 4.482, "b": 4.607, "c": 12.033}, "sites": [["Ba", "1a", 0, 0, 0], ["Ba", "1b", 0, 0.5, 0.2983], ["Ba", "1c", 0.5, 0, 0.5129], ["Ba", "1d", 0.5, 0.5, 0.7709], ["Pt", "1a", 0, 0, 0.7224], ["Pt", "1b", 0, 0.5, 0.5656], ["Pt", "1c", 0.5, 0, 0.1964], ["Zn", "1d", 0.5, 0.5, 0.0963]], "relaxed_in": "r²SCAN", "starting_structure": "a calculated one from the Alexandria database"}, "ground_state": {"method": "r²SCAN", "program": "dft", "energy_above_hull_meV_per_atom": 54, "magnetic_order": "none"}, "notes_on_the_results": {"notes": ["The free electrons' plasma energy is 2.84 eV (2.7 along a, 3.5 along b and 2.0 along c). The plasmon is given for light polarised along b, where the crystal conducts best. That polarisation's ε₁ first rises through zero at 1.12 eV, but with an ε₂ of 17 that is too damped to count as a plasmon. The lowest zero that is sharp, or has little loss, is the plasmon at 6.61 eV. By axis, the lowest plasmons are: none under 8 eV (a zero at 0.98 eV is too damped) along a, 6.61 eV (a zero at 1.12 eV is too damped) along b and none under 8 eV (a zero at 0.31 eV is too damped) along c.", "For light polarised along b, the ε₂ of the transitions between bands is already over 1 at 0.3 eV, the lowest energy that is looked at, so no onset is given. A clear window, in which it stays under 1 just above the plasmon, is looked for only where the plasmon lies under 5 eV.", "At 633 nm, by axis, ε is 5.9 + 9.9i along a, −1.6 + 19i along b and 6.3 + 12i along c. Depending on the polarisation, it reflects 36% along a, 55% along b and 39% along c, a contrast of 19 points.", "The absorption of a small sphere of it in water has no strong, clear peak between 0.5 and 5 eV, but rises to 108 μm² per μm³ by 5 eV. The sphere's plasmon needs ε₁ near −3.5 and a small ε₂.", "From 1.86 eV to 4.12 eV, ε₁ is negative for one polarisation and positive for another, and that is the widest of several such stretches. But to count as hyperbolic it has to be larger in size than ε₂ in both, and no such range is 0.05 eV wide. Within that stretch it comes nearest at 3.12 eV, where ε is 3.6 + 9.0i along a, −3.8 + 8.8i along b and 2.6 + 11i along c."]}, "run_times": {"this_property": ["r²SCAN single point with independent-particle optics (8 atoms, 240 k-points, 120-point k-mesh for the optics, 156 bands, k·p interpolation between the k-points): 2.0 min on 4 vCPUs (AMD EPYC)."]}}